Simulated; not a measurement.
{"what": "The passage of one Ca atom through monolayer h-BN with a four-atom hole (one B and its three neighbours).", "series": ["Metals through monolayer h-BN with a four-atom hole (one B and its three neighbours) (the metal changes)", "Ca through openings in monolayer h-BN (the opening changes)"], "method": "Plane-wave PAW DFT in our DFT code, with a smooth cutoff about 510 eV, Gaussian smearing of 0.01 eV, a dipole correction and a search for lower electronic states at each minimum and top. Structures, and every value that names no other method, are from r²SCAN+rVV10 on Γ alone, at its own lattice constant. The values of HSE06+rVV10, rev-vdW-DF2, RPBE are single points at those structures, and not their own minima or saddles. HSE06's rVV10 has our DFT code's own fitted damping. RPBE has no dispersion. The periodic cell is neutral, with one guest, and the sheet free-standing, with no substrate, metal film or field. Energies are static, with no zero-point or thermal terms, and with collinear spin and no spin–orbit coupling.", "search": "The learned potential PET-MAD-S 1.6 proposed the structures: it dropped the atom on up to ten spots of each face (or of one, where they're alike) and put it at 16 random places in the sheet, all within 3.1 Å of the defect's middle, and relaxed 3 ways through, of which 1 had its minima relaxed in DFT. The minima and tops given here were then relaxed in r²SCAN+rVV10, with every atom free and the cell fixed, the tops by a climbing elastic band. The atom was also dropped into the widest channel in r²SCAN+rVV10 itself. The path is the lowest over all those hops, which may be joined through copies by symmetry. Hops that looked far lower than the highest weren't climbed. No path was tried on which the atom stays behind in place of one of the sheet's, so a lower route may exist.", "lab_check": "The barriers are unchecked, as we found no measured one for a metal's passage through a known opening. Against related measurements, mostly on supported sheets or bulk crystals, r²SCAN+rVV10 missed two of our marks. Taking a top under the free atom's energy plus 0.3 eV as passable, it gave 4 of 5 reported outcomes (3 of them inferred with DFT's help), but not the only one that was blocked, Au at bilayer silica. For K on graphene it gave a binding 46% (0.46 eV) stronger, and a height just over 7% lower, than those on graphite, against marks of 25% and 7%. It met our marks on 6 bond lengths in graphene's holes (1.2% off on average; 4 are EXAFS fits of N-doped carbon powders) and on adatoms' sites and magnetism (5 of 6 right, but not Co's site).", "known_errors": "The search can miss a lower path or minimum. A second one, with other random starts and twice the effort, moved 5 of 58 random cases' barriers by over 0.1 eV: one down by 0.4 eV (53%), and four up by 8 to 14%. Another learned potential led DFT to a barrier over 0.1 eV lower in 2 of 27 (by 4 to 5%), and to such a deeper minimum in 1 of 28 (by 7% of its binding). Cells about twice as large moved 10 barriers by 0.05 eV on average (1.5% of their mean, but 45% of the smallest), and their binding energies by up to 7%, though the cases that depend most on the k-mesh weren't among them. In 4 cases VASP, on the same structures, differed by up to 0.02 eV in the barrier (at most 8%) and up to 0.13 eV in the binding energy (29% of that one).", "definitions": "A minimum counts if the guest has pulled none of the sheet's atoms from its place and lies within 3.9 Å of the defect's axis, or else only where no other was found. A landing is the lowest such one that an atom dropped from that side relaxed into, which can lie within the sheet, or at which the proposed paths stopped at over 0.5 Å from the middle on that side, if the way from there has the same top. A barrier is the path's top over that landing, so it leaves out the energy to get away again afterwards. The binding energy is the free atom's and the empty sheet's, less that of the deepest minimum that counts, which needn't lie on the path. A height is over the sheet's middle plane, as that lies about the atom. The solid metal is fcc Ca.", "empty_sheet": {"cell": "B35N33", "unstrained_lattice_constant_A": 2.499, "faces_are_alike": true, "widest_straight_channel_radius_to_the_nuclei_A": 2.35, "buckling_A": 0.0, "cell_moment_muB": {"r²SCAN+rVV10": 0.0, "HSE06+rVV10": 0.0, "rev-vdW-DF2": 0.0, "RPBE": 0.0}, "highest_filled_and_lowest_empty_level_from_the_upper_vacuum_eV": {"r²SCAN+rVV10": [-6.24, -2.05], "HSE06+rVV10": [-6.78, -1.82]}, "about": "This is the lowest form that was found from starts near the plain cut. One whose atoms have hopped to other sites could be lower.", "largest_move_as_the_opening_relaxed_A": 0.27}, "free_atom_moment_muB": {"r²SCAN+rVV10": 0.0, "HSE06+rVV10": 0.0, "rev-vdW-DF2": 0.0, "RPBE": 0.0}, "outcome": "In r²SCAN+rVV10 the opening holds the atom 1.3 eV more tightly than the perfect sheet does, so getting away costs more than passing.", "energies": {"barrier_from_above_eV": {"r²SCAN+rVV10": 0.38, "HSE06+rVV10": 0.35, "rev-vdW-DF2": 0.42, "RPBE": 0.55}, "binding_energy_eV": {"r²SCAN+rVV10": 1.52, "HSE06+rVV10": 0.99, "rev-vdW-DF2": 1.1, "RPBE": 0.64}, "top_over_the_free_atom_eV": {"r²SCAN+rVV10": -1.15, "HSE06+rVV10": -0.64, "rev-vdW-DF2": -0.68, "RPBE": -0.09}, "deepest_minimum_over_the_solid_metal_eV": {"r²SCAN+rVV10": 0.71}, "top_over_the_solid_metal_eV": {"r²SCAN+rVV10": 1.09}, "deepest_minimum_over_an_adatom_on_the_perfect_sheet_eV": {"r²SCAN+rVV10": -1.33, "HSE06+rVV10": -0.77, "rev-vdW-DF2": -0.9, "RPBE": -0.74}, "top_over_an_adatom_on_the_perfect_sheet_eV": {"r²SCAN+rVV10": -0.95, "HSE06+rVV10": -0.42, "rev-vdW-DF2": -0.48, "RPBE": -0.18}}, "agreement": {"barrier_from_above": "The 4 functionals span 0.20 eV (53% of r²SCAN+rVV10's value), and agree on the sign.", "binding_energy": "The 4 functionals span 0.88 eV (58% of r²SCAN+rVV10's value), and agree on the sign.", "top_over_the_free_atom": "The 4 functionals span 1.06 eV (92% of r²SCAN+rVV10's value), and agree on the sign."}, "rates": {"about": "log₁₀ of the passages a second of an atom at the upper landing, by Arrhenius's law with an assumed, and not calculated, attempt frequency of 10¹³ per second. It leaves out getting away on the far side, and the atom's leaving by easier ways.", "at_100_C": {"r²SCAN+rVV10": 7.9, "HSE06+rVV10": 8.3, "rev-vdW-DF2": 7.3, "RPBE": 5.6, "spread_in_decades": 2.7}, "at_400_C": {"r²SCAN+rVV10": 10.2, "HSE06+rVV10": 10.4, "rev-vdW-DF2": 9.9, "RPBE": 8.9, "spread_in_decades": 1.5}}, "landing_from_above": {"height_A": 1.06, "nearest_neighbours_A": {"B": [2.6, 2.6, 2.6, 2.6, 2.61, 2.62]}, "guest_hirshfeld_moment_muB": 0.35, "guest_bader_charge_e": 1.41, "largest_move_of_a_sheet_atom_A": 0.09, "cell_moment_muB": {"r²SCAN+rVV10": 2.0, "HSE06+rVV10": 2.0, "rev-vdW-DF2": 2.0, "RPBE": 2.0}, "highest_filled_and_lowest_empty_level_from_the_upper_vacuum_eV": {"r²SCAN+rVV10": [-2.85, -2.36], "HSE06+rVV10": [-2.99, -2.28]}}, "top_of_the_path": {"height_A": 0.0, "nearest_neighbours_A": {"B": [2.42, 2.42, 2.42, 2.42, 2.42, 2.42], "N": [2.6, 2.6, 2.6]}, "guest_hirshfeld_moment_muB": 0.33, "guest_bader_charge_e": 1.35, "largest_move_of_a_sheet_atom_A": 0.08, "cell_moment_muB": {"r²SCAN+rVV10": 2.0, "HSE06+rVV10": 2.0, "rev-vdW-DF2": 2.0, "RPBE": 2.0}, "highest_filled_and_lowest_empty_level_from_the_upper_vacuum_eV": {"r²SCAN+rVV10": [-3.28, -2.38], "HSE06+rVV10": [-3.43, -2.3]}, "energy_of_bending_the_sheet_alone_eV": 0.44}, "path": {"about": "From above to below, in r²SCAN+rVV10. Energies count from the landing from above, and the images' include the smearing's entropy.", "steps": [{"minimum_eV": 0.0, "height_A": 1.06, "nearest_neighbours_A": {"B": [2.6, 2.6, 2.6, 2.6, 2.61, 2.62]}}, {"hop": "climbed", "top_eV": 0.38, "images_height_A": [1.06, 0.66, 0.0, -0.68, -1.06], "images_eV": [0.0, 0.14, 0.38, 0.13, 0.0], "images_cell_moment_muB": [2.0, 2.0, 2.0, 2.0, 2.0]}, {"minimum_eV": 0.0, "height_A": -1.06, "nearest_neighbours_A": {"B": [2.6, 2.6, 2.6, 2.6, 2.61, 2.62]}}], "crosses_this_far_from_the_axis_A": 0.0}, "structures": {"about": "Cartesian positions in Å, from r²SCAN+rVV10, of the guest and of 24 of the sheet's atoms about its way.", "cell": [[14.996, 0.0, 0.0], [-7.498, 12.987, 0.0], [0.0, 0.0, 14.0]], "empty": ["B -1.00 2.13 0.00", "B -2.47 4.30 0.00", "N -1.22 3.57 0.00", "B 1.34 -1.93 0.00", "N 2.48 -2.84 0.00", "B 2.34 -0.19 0.00", "N 3.70 -0.73 0.00", "B 1.00 2.13 0.00", "N 2.26 1.31 0.00", "B 0.00 4.34 0.00", "N 1.22 3.57 0.00", "B 3.76 -2.17 0.00", "B 3.61 2.09 0.00", "B 2.47 4.30 0.00", "B -4.96 -0.01 0.00", "N -3.70 -0.73 0.00", "B -3.76 -2.17 0.00", "N -2.48 -2.84 0.00", "B -2.34 -0.19 0.00", "B -3.61 2.09 0.00", "N -2.26 1.31 0.00", "B 0.00 -4.17 0.00", "B -1.34 -1.93 0.00", "N 0.00 -2.61 0.00"], "landing_from_above": ["Ca 0.01 0.00 1.08", "B -0.98 2.16 0.01", "B -2.47 4.31 0.00", "N -1.21 3.60 -0.03", "B 1.38 -1.93 0.01", "N 2.51 -2.85 -0.02", "B 2.36 -0.22 0.01", "N 3.73 -0.75 -0.03", "B 0.99 2.16 0.01", "N 2.24 1.29 0.06", "B 0.00 4.36 -0.05", "N 1.21 3.60 -0.03", "B 3.78 -2.18 -0.05", "B 3.61 2.08 0.06", "B 2.47 4.31 -0.01", "B -4.96 -0.02 -0.01", "N -3.73 -0.75 -0.03", "B -3.78 -2.18 -0.05", "N -2.51 -2.85 -0.03", "B -2.37 -0.22 0.01", "B -3.61 2.09 0.06", "N -2.24 1.29 0.06", "B 0.00 -4.17 0.06", "B -1.37 -1.94 0.01", "N 0.00 -2.59 0.06"], "top_of_the_path": ["Ca 0.00 0.00 0.00", "B -1.00 2.20 0.00", "B -2.48 4.32 0.00", "N -1.22 3.63 0.00", "B 1.41 -1.97 0.00", "N 2.53 -2.87 0.00", "B 2.41 -0.23 0.00", "N 3.75 -0.76 0.00", "B 1.00 2.20 0.00", "N 2.25 1.30 0.00", "B 0.00 4.38 0.00", "N 1.22 3.63 0.00", "B 3.79 -2.19 0.00", "B 3.61 2.09 0.00", "B 2.48 4.32 0.00", "B -4.98 -0.02 0.00", "N -3.75 -0.76 0.00", "B -3.79 -2.19 0.00", "N -2.53 -2.87 0.00", "B -2.41 -0.23 0.00", "B -3.61 2.09 0.00", "N -2.25 1.30 0.00", "B 0.00 -4.17 0.00", "B -1.41 -1.97 0.00", "N 0.00 -2.60 0.00"]}, "run_times": ["relaxation with r²SCAN+rVV10 in our DFT code (2 atoms): 4 s on 8 vCPUs (AMD EPYC).", "starting structures, relaxed by the learned potential PET-MAD-S 1.6 (68 atoms): 52 s on 4 vCPUs (AMD EPYC).", "r²SCAN+rVV10 relaxations in our DFT code, with searches for lower electronic states, 21 runs (68 to 69 atoms): 28 to 264 s each on 16 vCPUs (AMD EPYC, Intel Xeon).", "a search for resting places and paths, by the learned potential PET-MAD-S 1.6 (69 atoms): 199 s on 8 vCPUs (AMD EPYC).", "r²SCAN+rVV10 climbing elastic band in our DFT code, with a search for lower electronic states at its top (69 atoms): 383 s on 16 vCPUs (Intel Xeon).", "single points in our DFT code, with searches for lower electronic states, by r²SCAN+rVV10, rev-vdW-DF2, RPBE, 4 runs (1 to 69 atoms): 40 to 658 s each on 16 vCPUs (AMD EPYC, Intel Xeon).", "HSE06+rVV10 single point in our DFT code, started from r²SCAN+rVV10's, with searches for lower electronic states, 2 runs (69 atoms): 31 to 46 s each on one H100.", "single points in our DFT code, with searches for lower electronic states, by r²SCAN+rVV10 (68 atoms): 16 s on 16 vCPUs (AMD EPYC).", "HSE06+rVV10 single point in our DFT code, started from r²SCAN+rVV10's, with searches for lower electronic states, 2 runs (1 to 68 atoms): 23 to 24 s each on one H200.", "r²SCAN+rVV10 relaxation of the solid metal in our DFT code (1 atoms): 44 s on 8 vCPUs (AMD EPYC)."]}